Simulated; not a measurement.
{"formula": "Y3Ga5SiO14", "space_group": "P3", "property": "piezoelectric response", "method": {"name": "r²SCAN, from the Berry phases and stresses of strained cells, the Born charges and the vibrations at Γ, at 0 K", "program": "dft", "known_error": "In our tests of r²SCAN on three crystals like wurtzite, d₃₃ was 2 to 20% from the measured one, and a soft crystal's coefficients, or those whose electrons' and atoms' parts largely cancel, can be much further off."}, "notes": ["The coefficients are the independent ones of one domain, in Voigt's notation, with x along a and y in the plane of a and b. e is for a held strain, and d for a free crystal. Both change sign in the inverted crystal.", "The remaining notes are on the crystal's structure and ground state.", "The gap in r²SCAN is typically 20 to 30% too narrow, by our tests."], "caution": "Some of these results are doubtful; see the notes after them.", "structure": {"cell": {"a": 7.932, "c": 5.017}, "sites": [["Y", "3d", 0.3152, 0.072, 0], ["Ga", "1a", 0, 0, 0.4573], ["Ga", "1b", "1/3", "2/3", 0.9866], ["Ga", "3d", 0.0937, 0.6643, 0.4845], ["Si", "1c", "2/3", "1/3", 0.5403], ["O", "1a", 0, 0, 0.8141], ["O", "1c", "2/3", "1/3", 0.2181], ["O", "3d", 0.0203, 0.8107, 0.2717], ["O", "3d", 0.1075, 0.5119, 0.2258], ["O", "3d", 0.182, 0.4397, 0.7463], ["O", "3d", 0.4704, 0.3191, 0.6747]], "relaxed_in": "r²SCAN", "starting_structure": "a guess, made by putting other elements into another crystal's structure, and relaxing or resizing it with learned potentials"}, "values": {"largest_longitudinal_e_C_per_m2": 1.52, "largest_longitudinal_d_pC_per_N": 26.6, "largest_shear_d_pC_per_N": 52.8, "size_of_hydrostatic_d_pC_per_N": 4.9, "largest_longitudinal_g_mV_m_per_N": 102, "largest_thickness_coupling_k2_percent": 5.4, "largest_shear_thickness_coupling_k2_percent": 17.5, "largest_clamped_film_e31f_C_per_m2": 2.08, "largest_harvesting_figure_GPa": 19.2, "e_C_per_m2": {"e11": 0.17, "e14": -0.43, "e15": -0.87, "e22": 0.78, "e31": -0.74, "e33": -0.56}, "d_pC_per_N": {"d11": 12.7, "d14": -31.4, "d15": -30.0, "d22": 15.9, "d31": -2.3, "d33": -0.3}, "elastic_constants_GPa": {"C11": 188, "C12": 119, "C13": 103, "C33": 314, "C44": 35.6, "C14": 6.7, "C15": 16.3}}, "ground_state": {"method": "r²SCAN", "program": "dft", "energy_above_hull_meV_per_atom": 56, "magnetic_order": "none"}, "notes_on_the_results": {"notes": ["The longitudinal e is largest in size along (x, y, z) = (0.72, 0.49, 0.50), at −1.52 C/m². Of that, −0.03 comes from the electrons with the atoms held, and −1.49 from the atoms' shifts, to which the vibration at 93 cm⁻¹ (51% Y, 32% O and 16% Ga, by kinetic energy) gives −1.03.", "A plate's most nearly longitudinal thickness vibration has a coupling k² of up to 5.4%, with the plate's normal along (x, y, z) = (0.70, 0.57, 0.44). Along it, the static permittivity with the cell held is 23.1, and the stiffness against stretching is 186 GPa. A shear thickness vibration's k² is up to 17.5%, with the normal along (x, y, z) = (0.34, 0.94, −0.05). Its motion is along (x, y, z) = (0.68, −0.11, 0.73), with an e of 1.12 C/m² in size and a stiffness at zero field of 30.3 GPa. The static permittivity along that normal is 21.9.", "In a film that its substrate holds in the plane, the transverse coefficient e₃₁,f, which is the charge on its faces for a stretch in the plane, is up to 2.08 C/m² in size, with the film's normal along (x, y, z) = (0.86, 0.41, 0.31). With that normal, e₃₁,f is +2.08 C/m² for a stretch along (x, y, z) = (−0.05, −0.53, 0.84), against +0.99 for one across that. Of the +2.08, +0.12 comes from the electrons with the atoms held, and +1.96 from the atoms' shifts, to which the vibration at 93 cm⁻¹ (51% Y, 32% O and 16% Ga, by kinetic energy) gives +1.85. The harvesting figure e₃₁,f²/ε is up to 19.2 GPa, with the normal along (x, y, z) = (0.84, 0.44, 0.31), where e₃₁,f is 2.07 C/m² in size and the film's relative permittivity is 25.3.", "In size, the largest longitudinal d is 26.6 pC/N, along (x, y, z) = (0.69, 0.64, 0.35). The largest voltage coefficient g of a plate with electrodes on its faces, which is d over the free crystal's permittivity, both along its normal, is 102 mV m/N, along (x, y, z) = (0.68, 0.63, 0.36). The largest shear coefficient of any cut is 52.8 pC/N in size, with the field along (x, y, z) = (0.97, 0.18, 0.18), and the shear in a plane that contains the field. The hydrostatic coefficient, which is the polarisation that an equal pressure on all sides gives, is 4.9 pC/N in size. For a field along the polar axis, in whichever sense gives the larger result, the least of the three principal strain coefficients is 0.3 pC/N. That is no further from zero than its error of 0.8 pC/N, so its sign isn't settled."]}, "run_times": {"this_property": ["r²SCAN DFPT Γ-point phonons, permittivity and Born charges with their ground state (23 atoms, 36 k-points, further k-points of its own for the field's response): 88 s on 16 vCPUs (Intel Xeon).", "r²SCAN single point with Berry-phase polarisation (23 atoms, 80 k-points): 38 s on 4 vCPUs (Intel Xeon).", "r²SCAN single point with Berry-phase polarisation, 4 runs (23 atoms, 80 k-points): 12 to 20 s each on 16 vCPUs, summing to 69 s.", "Together these used 44 vCPU-minutes."]}}